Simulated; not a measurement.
{"formula": "Zr4TiZn", "space_group": "Cmmm", "property": "orbital make-up of the electronic states", "method": {"name": "r²SCAN, with Löwdin's projections of the states", "program": "our DFT code", "known_error": "In our tests on 61 crystals, our DFT code and VASP agreed within 0.05 eV on a centre and 1 point on a share nine times in ten, but another choice of orbitals often changes a share by 10 to 60% of itself, and typically moves a centre by 0.1 eV, or by 0.3 for an early metal's d and 0.7 for a metal's p."}, "notes": ["Our DFT code projects the states on free atoms' orbitals, made orthogonal by Löwdin's method, and our own script averages over energy, so counts and shares are approximate.", "A shell's centre is the mean energy of the middle 80% of its filled states, over all its element's atoms, and its marks are the means around their 10% and 90% points. Its count includes its share of the bonds, so a formally empty shell has one too.", "In our tests against measurement (in arXiv:1505.05245 and arXiv:2007.11150), r²SCAN put the d states of Zn and Cd 1.6 to 3.2 eV too high.", "Energies are from the Fermi level, and states are counted down to −17 eV. A shell may have gaps between its marks, so its centre is a mean and needn't be a level. Weight in a distant band can pull a mark far out, and the centre too.", "Densities of states are of both spins, and are converged to about 5%, except beside narrow peaks and in dips. Those at the Fermi level are averaged over about 0.1 eV, so beside a steep edge they take in its tail.", "The rest of the states lies in shells that aren't named, such as most elements' outer s, or in no orbital, as between the atoms. Most metals' empty p shells aren't projected on, so their neighbours' counts and shares take in part of that weight.", "The remaining notes are on the crystal's structure and ground state.", "r²SCAN can give a metal moments that are too large, or that the real one lacks, and can choose the wrong order."], "values": {"filled_shells": {"Zr 4d": {"electrons_per_atom": 3.2, "centre_eV": -1.36, "lower_mark_eV": -3.0, "upper_mark_eV": -0.3}, "Ti 3d": {"electrons_per_atom": 2.9, "centre_eV": -1.12, "lower_mark_eV": -2.5, "upper_mark_eV": -0.3}, "Zn 3d": {"electrons_per_atom": 9.9, "centre_eV": -7.02, "lower_mark_eV": -7.1, "upper_mark_eV": -7.0}}, "states_at_the_fermi_level_per_eV_per_atom": 0.84, "mean_states_per_eV_per_atom_in_ranges_from_the_fermi_level": {"−1.5 to 0 eV": 1.21, "−0.3 to 0 eV": 1.01, "0 to 0.3 eV": 0.61, "0 to 1.5 eV": 1.01}, "shares_at_the_fermi_level_percent": {"Zr 4d": 61, "Ti 3d": 16, "the rest": 23}, "states_at_the_fermi_level_per_eV_per_atom_of_its_element": {"Zr 4d": 0.76, "Ti 3d": 0.8, "Zn 3d": 0.012}}, "structure": {"cell": {"a": 4.668, "b": 11.551, "c": 4.665}, "sites": [["Zr", "4i", 0, 0.3399, 0], ["Zr", "4j", 0, 0.1575, 0.5], ["Ti", "2a", 0, 0, 0], ["Zn", "2c", 0.5, 0, 0.5]], "relaxed_in": "r²SCAN", "starting_structure": "a calculated one from the Alexandria database"}, "ground_state": {"method": "r²SCAN", "program": "our DFT code", "energy_above_hull_meV_per_atom": 50, "magnetic_order": "ferromagnetic"}, "notes_on_the_results": {"notes": ["Within 1.5 eV of the Fermi level the density of states, per eV and atom and averaged over about 0.1 eV, is highest (1.67) at −0.75 eV. It stays above half of that from −2.12 to +0.03 eV, which reaches beyond those 1.5 eV. Within 1.5 eV of the Fermi level it is lowest (0.54) at +0.25 eV."]}, "run_times": {"this_property": ["Our DFT code, r²SCAN single point with density of states (6 atoms, 8×8×8 k-mesh, 3,150-point k-mesh for the density of states, spin-polarised): 64 s on 16 vCPUs (Intel Xeon)."]}}